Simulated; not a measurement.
{"formula": "Y2TiIr4Ga3", "space_group": "P-4m2", "property": "optical response and colour of a metal", "method": {"name": "r²SCAN", "program": "dft", "known_error": "In our tests on 21 metals, its reflectance near 633 nm missed the measured one by 4 percentage points in the median, but by 19 to 28 in copper, TiN and AuAl₂, and in an earlier test by 38 in VN."}, "notes": ["The spectrum is that of independent particles, without local fields or spin–orbit coupling. The free electrons' damping isn't calculated, but taken as 0.1 eV. The transitions between bands are smeared by 0.1 eV, and their lifetimes, which would smooth peaks and dips, are left out.", "A reflectance is a flat surface's at normal incidence, and the colour is that of its mirror reflection in daylight. They and ε are means over polarisations. The film is free-standing and has that mean ε, and the sunlight is AM1.5G. The sphere is far smaller than the wavelength, and a value for a range is a mean over photon energy. The dip is the lowest clear local minimum from 390 to 750 nm, and its place is only rough.", "The lowest plasmon is taken as the first energy at which ε₁ rises through zero with an ε₂ under 2, or under 5 if that zero is sharp. The strongest peak of energy loss can lie far higher. Over 8 eV ε₁ often grazes zero, so the plasmon can be many eV wide, and another zero could have counted. Its energy hasn't been tested against measurement."], "structure": {"cell": {"a": 4.125, "c": 10.647}, "sites": [["Y", "2g", 0, 0.5, 0.2722], ["Ti", "1a", 0, 0, 0], ["Ir", "1c", 0.5, 0.5, 0.5], ["Ir", "1d", 0, 0, 0.5], ["Ir", "2g", 0, 0.5, 0.8601], ["Ga", "1b", 0.5, 0.5, 0], ["Ga", "2g", 0, 0.5, 0.6274]], "relaxed_in": "r²SCAN", "starting_structure": "a calculated one from the Alexandria database"}, "values": {"unscreened_plasma_energy_of_free_electrons_eV": 3.14, "least_unscreened_plasma_energy_over_polarisations_eV": 2.23, "polarisation_of_plasmon_and_onset": "across c", "lowest_plasmon_eV": 14.82, "interband_onset_eV": null, "reflectance_percent": {"450 nm": 51, "550 nm": 49, "633 nm": 48, "650 nm": 48}, "permittivity_at_633_nm": {"ε1": 5.3, "ε2": 17}, "dip_in_reflectance": {"wavelength_nm": 630, "reflectance_percent": 48}, "interband_ε2": {"0.5 eV": 66, "0.75 eV": 41, "1 eV": 23, "1.25 eV": 27, "1.5 eV": 24, "2 eV": 18, "3 eV": 15, "5 eV": 8.3}, "colour_CIELAB": {"L*": 75, "a*": 0, "b*": -2, "C*": 2}, "sunlight_absorbed_by_an_opaque_piece_percent": 46, "daylight_through_a_10_nm_film_percent": 24, "width_of_hyperbolic_range_eV": 0.0, "absorption_of_a_small_sphere_in_water_um2_per_um3": {"400 to 700 nm": 13, "700 to 1350 nm": 5.5}, "mean_interband_ε2_from_800_to_2500_nm": 33}, "ground_state": {"method": "r²SCAN", "program": "dft", "energy_above_hull_meV_per_atom": 73, "magnetic_order": "none"}, "notes_on_the_results": {"notes": ["The free electrons' plasma energy is 3.14 eV (3.5 across c and 2.2 along c). The plasmon is given for light polarised across c, where the crystal conducts best. That polarisation's ε₁ first rises through zero at 1.02 eV, but with an ε₂ of 17 that is too damped to count as a plasmon. The lowest zero that is sharp, or has little loss, is the plasmon at 14.82 eV.", "For light polarised across c, the ε₂ of the transitions between bands is already over 1 at 0.3 eV, the lowest energy that is looked at, so no onset is given. A clear window, in which it stays under 1 just above the plasmon, is looked for only where the plasmon lies under 5 eV.", "At 633 nm, depending on the polarisation, it reflects 48% across c and 46% along c, a contrast of 3 points by the unrounded values.", "The absorption of a small sphere of it in water has no strong, clear peak between 0.5 and 5 eV, but rises to 60 μm² per μm³ by 5 eV. The sphere's plasmon needs ε₁ near −3.5 and a small ε₂.", "From 2.64 eV to 3.26 eV, ε₁ is negative for one polarisation and positive for another, and that is the widest of several such stretches. But to count as hyperbolic it has to be larger in size than ε₂ in both, and no such range is 0.05 eV wide. Within that stretch it comes nearest at 2.75 eV, where ε is 3.4 + 16i across c and −4.5 + 22i along c."]}, "run_times": {"this_property": ["r²SCAN single point with independent-particle optics (10 atoms, 324 k-points, 162-point k-mesh for the optics, 163 bands, k·p interpolation between the k-points): 2.4 min on 4 vCPUs (Intel Xeon)."]}}